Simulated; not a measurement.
{"property": "adsorption energy", "adsorbate": "SiH(NMe2)3", "adsorbate_name": "tris(dimethylamino)silane", "adsorbate_formula": "C6H19N3Si", "surface": "Ir(111), with a quarter layer of O in fcc hollows (2×2)", "series": ["Adsorption of the dimethylaminosilanes on Ir(111), with a quarter layer of O in fcc hollows (2×2), changing the number of amino groups", "Adsorption of SiH(NMe2)3 on metals with adsorbed O, changing the metal, with its usual cover of O"], "definition": "The energy of the slab with one adsorbate, less those of the relaxed clean slab and the free adsorbate, so that a negative one means binding. It has no zero-point, thermal or spin–orbit term.", "method": "Plane-wave PAW DFT, with a dipole correction and Gaussian smearing of 0.2 eV, extrapolated to none. r²SCAN+rVV10 relaxed the slabs at a cutoff of 570 eV with a shifted 2×2 mesh, and their energies are single points with a shifted 3×3 mesh. rev-vdW-DF2 and vdW-DF2 each relaxed the lowest structure and its references again, with no search of its own (so a looser form may be lower in it) and with the slab scaled to its own lattice, at 510 eV (570 for vdW-DF2). The free adsorbate is in a box, at Γ with 0.01 eV of smearing, relaxed from a conformer that the learned potential OrbMol chose. The DFT code's cutoffs are the middle of a smooth edge, and its single points have its search for lower electronic states. The slab's runs have no spin.", "slab": "The slab was cut from the bulk crystal, with 4 atomic layers. The lowest 2 are held at the bulk's places. Its cell has 64 Ir and 4 O, and one adsorbate on one side, which is 0.98 per nm².", "search": "The learned potential PET-MAD with D3 and another learned potential proposed poses from 240 starts and 48 further moves. DFT took a few steps in 11 trials, and went on to relax 4. The search was for the whole molecule, and didn't look for its reactions, whose products may lie much lower. Starts were put in contact, so a barrier may lie between the gas and a structure here.", "known_errors": "This sort of face wasn't checked against measurements. On others r²SCAN+rVV10 mostly bound small adsorbates too strongly, with mean errors of 23% for atoms, radicals and CO on bare metals, 31% for other molecules there and 41% on bare conducting compounds. Against the RPA on its own structures, on Cu, Ru, Mo and TiN, r²SCAN+rVV10 bound molecules more strongly by 0.42 eV on average (44%, in 38 cases), and atoms and radicals by 0.45 eV (12%, in 17). rev-vdW-DF2 did so by 21% and 13%. In 70 random cases, two searches that were at least as thorough as this one differed by over 0.05 eV in five (by up to 1.2 eV, or about 50%), and in a sixth only one of them found a minimum with the molecule whole. So a lower structure is missed in a few per cent or more. In 25 cases, 1.3 to 2 times the area moved the energy by 0.02 eV on average (1%), and 0.19 at most. On ten metallic faces two more held layers moved CO's and O's energies by 0.06 eV on average (2%), and by 0.13 at most. ", "adsorption_energy_eV": {"r²SCAN+rVV10": -2.11, "rev-vdW-DF2": -1.77, "vdW-DF2": -1.32}, "agreement": "The 3 functionals agree on the sign. They span 0.79 eV, or 37% of r²SCAN+rVV10's value.", "lower_product_from_another_start": {"about": "So in r²SCAN+rVV10 the whole adsorbate is at best metastable. The barrier to this wasn't calculated and may be high, and other products may lie lower.", "binding": "Its Si is bonded to 1 O of the surface; 1 of its N is bonded to 1 Ir of the surface. It has rearranged. Within the adsorbate 1 Si–H bond opened and 1 N–H bond formed. Within the slab 3 Ir–O bonds opened and 1 Ir–O bond formed.", "energy_from_the_same_zero_eV": {"r²SCAN+rVV10": -3.77, "rev-vdW-DF2": -3.29, "vdW-DF2": -2.66}}, "log10_of_the_desorption_rate_per_s": {"about": "Only an estimate, which takes the binding energy for the barrier. Its prefactor of 1e16 per second is assumed, and could be off by two or three powers of ten. Each 0.1 eV of error in the energy is about another, and r²SCAN+rVV10 mostly binds too strongly, so the true rate is probably higher, and may lie outside the range. A reaction may come first.", "150 °C": {"r²SCAN+rVV10": -9, "range_over_the_functionals": [-9, 0]}, "300 °C": {"r²SCAN+rVV10": -3, "range_over_the_functionals": [-3, 4]}}, "in_r²SCAN+rVV10": {"geometry": {"about": "A bond here is a distance within 0.4 Å of the sum of two covalent radii, or 0.3 Å with H.", "binding": "1 of its H is bonded to 1 Ir of the surface.", "bonds_to_the_surface": {"adsorbate H (which had bonds to 1 Si) to surface Ir": {"ang": [1.7], "bond_index_ICOBI": [0.3]}}, "height_of_its_lowest_C_over_the_outermost_O_ang": 2.17, "its_most_changed_bonds_free_and_adsorbed_ang": {"Si–H": [[1.49, 1.691]], "Si–N": [[1.718, 1.688], [1.716, 1.688], [1.713, 1.688]]}, "largest_move_in_the_slab_but_for_H_ang": {"Ir": 0.1}, "shortest_distance_to_its_periodic_images_ang": 4.85}, "parts_of_the_energy_eV": {"straining_the_slab": 0.11, "straining_the_adsorbate": 0.51, "between_its_periodic_images_without_the_slab": -0.02, "joining_the_two_in_those_shapes": -2.71}, "rVV10's_term_within_the_whole_eV": -0.91, "bader_charges_e": {"net_on_the_adsorbate's_atoms": 0.41, "at_its_closest_bonds_before_and_after": {"adsorbate H (which had bonds to 1 Si)": [-0.72, -0.45], "surface Ir": [-0.06, -0.01]}}, "dipole_of_the_free_adsorbate_debye": 0.69, "work_function_clean_and_covered_eV": [5.76, 4.05], "d_band_centre_of_the_clean_site_from_the_fermi_level_eV": {"Ir": -2.27}, "other_relaxed_structures": [{"binding": "1 of its H is bonded to 1 Ir of the surface.", "closest_bonds": ["adsorbate H (which had bonds to 1 Si) to surface Ir, 1.71 Å"], "energy_from_the_same_zero_eV": -1.92}, {"binding": "2 of its H are each bonded to 1 Ir of the surface.", "closest_bonds": ["adsorbate H (which had bonds to 1 C) to surface Ir, 1.94 Å", "adsorbate H (which had bonds to 1 C) to surface Ir, 1.98 Å"], "energy_from_the_same_zero_eV": -1.5}], "structure": {"about": "In Å, from the slab's nearest atom, with z along the outward normal.", "cell_ang": [[10.844, 0.0, 0.0], [-5.422, 9.391, 0.0], [0.0, 0.0, 29.0]], "adsorbate": ["Si -0.01 0.00 3.40", "H -0.01 0.00 1.70", "C -2.38 -1.41 3.36", "N -1.62 -0.26 3.82", "C -2.46 0.75 4.45", "H -2.84 -1.93 4.21", "H -1.74 -2.12 2.83", "H -3.18 -1.11 2.67", "H -1.85 1.53 4.90", "H -3.05 0.28 5.25", "H -3.15 1.19 3.73", "C -0.04 2.76 3.36", "N 0.57 1.53 3.83", "C 1.86 1.75 4.46", "H -0.97 2.56 2.83", "H 0.62 3.30 2.68", "H -0.27 3.41 4.21", "H 2.60 2.13 3.75", "H 2.23 0.83 4.91", "H 1.74 2.49 5.26", "C 0.57 -2.50 4.45", "N 1.02 -1.26 3.83", "C 2.40 -1.34 3.36", "H -0.41 -2.36 4.90", "H 1.27 -2.77 5.25", "H 0.53 -3.32 3.73", "H 2.54 -2.19 2.67", "H 2.69 -0.43 2.83", "H 3.07 -1.48 4.21"], "nearest_atoms_of_the_slab": ["Ir 0.00 0.00 0.00", "O 2.71 1.57 1.19", "O -2.71 1.56 1.19", "O 0.00 -3.13 1.19", "Ir -1.31 2.39 -0.05", "Ir -1.41 -2.33 -0.05", "Ir 2.72 -0.06 -0.05", "Ir -2.72 -0.06 -0.04", "Ir 1.41 -2.33 -0.04", "Ir 1.31 2.38 -0.04", "Ir -4.02 -2.32 -0.04", "Ir 4.02 -2.32 -0.04", "Ir 0.00 4.64 -0.04", "O -5.42 -3.13 1.20", "Ir -5.42 0.00 -0.10", "Ir 2.71 4.70 -0.10", "Ir 2.71 -4.70 -0.10"]}}, "as_the_other_functionals_relaxed_it": {"rev-vdW-DF2": {"lattice_longer_by_percent": 0.6, "bond_from_its_H_to_Ir_ang": 1.73}, "vdW-DF2": {"lattice_longer_by_percent": 4.0, "bond_from_its_H_to_Ir_ang": 1.81}}, "orbital_levels_from_the_vacuum_eV": {"about": "An empty level within 1.2 eV of the vacuum is left out.", "r²SCAN+rVV10": {"free_adsorbate": {"highest_filled": -4.91}}}, "runs_below": "They are those on the slab with its adsorbate, and any that ran out of memory. The references' had like inputs, and are left out with their warnings. The first steps were stopped after six on purpose, which the DFT code can call a failure.", "run_times": ["relaxations with a learned potential, and not DFT (97 atoms): 23 s on one shared H100.", "search for poses with the learned potential PET-MAD-S 1.6.0 and D3 (97 atoms): 1,957 s on 16 vCPUs (Intel Xeon).", "r²SCAN+rVV10 first steps from several poses in the DFT code, 4 runs (97 atoms): 215 to 1,929 s each on 8 vCPUs (AMD EPYC, Intel Xeon).", "r²SCAN+rVV10 relaxation, 4 runs (97 atoms): 112 to 910 s each on 8 vCPUs (AMD EPYC, Intel Xeon).", "r²SCAN+rVV10 single point, 4 runs (97 atoms): 412 to 868 s each on 8 vCPUs (AMD EPYC, Intel Xeon).", "rev-vdW-DF2 relaxation, 2 runs (97 atoms): 280 to 1,037 s each on 8 vCPUs (Intel Xeon).", "rev-vdW-DF2 single point, 2 runs (97 atoms): 149 to 618 s each on 8 vCPUs (AMD EPYC, Intel Xeon).", "vdW-DF2 relaxation, 2 runs (97 atoms): 258 to 1,673 s each on 8 vCPUs (AMD EPYC, Intel Xeon).", "vdW-DF2 single point, 2 runs (97 atoms): 165 to 217 s each on 16 vCPUs (Intel Xeon)."]}